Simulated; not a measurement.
{"formula": "Na4Pd3O8", "space_group": "R-3m", "property": "effective masses", "method": {"name": "r²SCAN without spin–orbit coupling or phonons, as the bare bands' conductivity masses, averaged over each edge's carriers at 300 K", "program": "The DFT code and BoltzTraP2 26.3.1"}, "notes": ["A carrier's mass is the harmonic mean over directions.", "The distance to the next band is the least at one k-point, among the states within 0.1 eV of the edge.", "Coordinates of k are in the reciprocal axes of the conventional cell.", "The remaining notes are on the crystal's structure and ground state.", "In our tests on compounds of Rh, Ir, Pd, Pt or Au with oxygen or a halogen, the gap in r²SCAN was typically 30 to 50% narrower than HSE06's, which may itself be too wide."], "caution": "Some of these results are doubtful; see the notes after them.", "values": {"electron_mass_mₑ": 1.8, "electron_masses_by_direction_mₑ": {"in the ab plane": 1.5, "along c": 2.6}, "electron_density_of_states_mass_mₑ": 4.8, "effective_density_of_conduction_states_at_300_K_per_cm3": 2.6e+20, "conduction_bottom_at": "near k = (0, 0.42, 1.07)", "distance_to_the_next_conduction_band_eV": 0.05, "hole_mass_mₑ": 5.1, "hole_masses_by_direction_mₑ": {"in the ab plane": 5.6, "along c": 4.4}, "hole_density_of_states_mass_mₑ": 10, "effective_density_of_valence_states_at_300_K_per_cm3": 8e+20, "valence_top_at": "near k = (0, 0.42, 1.07)", "distance_to_the_next_valence_band_eV": 0.18}, "structure": {"cell": {"a": 6.114, "c": 17.065}, "sites": [["Na", "3a", 0, 0, 0], ["Na", "3b", 0, 0, 0.5], ["Na", "6c", 0, 0, 0.3544], ["Pd", "9d", 0.5, 0, 0.5], ["O", "6c", 0, 0, 0.2238], ["O", "18h", 0.1526, 0.8474, 0.1011]], "relaxed_in": "r²SCAN", "starting_structure": "a calculated one from the Alexandria database"}, "ground_state": {"method": "r²SCAN", "program": "dft", "energy_above_hull_meV_per_atom": 46, "magnetic_order": "none"}, "notes_on_the_results": {"notes": ["The gap of these bands, 1.11 eV, is well under HSE06's with spin–orbit coupling, 2.63, so their edges may be other states than the real ones, or have other shapes."], "on_the_method": {"known_error": "We have no test on bands as narrow as its holes', whose masses depend strongly on the functional, and whose real carriers often hop as small polarons."}}, "run_times": {"this_property": ["r²SCAN single point with band energies, 2 runs (15 atoms, 4×4×4 k-mesh): 9 s (bands at 1 k-point) and 15 s (bands at 40 k-points) on 4 vCPUs (Intel Xeon).", "r²SCAN single point with band energies, 5 runs (15 atoms, 4×4×4 k-mesh): from 10 s (bands at 89 k-points) to 32 s (bands at 320 k-points) on 16 vCPUs (Intel Xeon), summing to 88 s.", "BoltzTraP2, band interpolation and Boltzmann transport (15 atoms, 5 bands, 568 irreducible k-points): 20 s on 4 vCPUs (Intel Xeon).", "Together these used 26 vCPU-minutes."]}}